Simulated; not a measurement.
{"material": "amorphous Nb₂O₅ on monolayer WS₂", "family": "amorphous insulators on monolayer channels", "design": {"channel": "WS2", "host": "Nb", "guest": null, "share": 0.4, "nitrogen": 0}, "what": "one periodic stack of amorphous Nb₂O₅ and monolayer WS₂, with two interfaces", "formula": "Nb32W12H8O84S24", "method": "A stack is periodic, with one perfect trigonal prismatic sheet of 12 formula units between the two faces of a film of the insulator. The film was melted and quenched alone by the learned potential PET-MAD, with every mass set to 25 u, and four hydrogens on each face, which extra anions balance (two H₂O in an oxide). Restraints kept it within 21 Å, the anions apart, and each hydrogen on an anion near its face. That potential, with D3's dispersion, laid the sheet on the film and set the stack's height. Then r²SCAN+rVV10 relaxed its atoms for up to about eight steps at Γ, and r²SCAN at one other k-point lined up the sheet and the film's middle by the potentials at their atoms. The insulator's edges are medians over 6 cells of the glass alone, which PET-MAD quenched and r²SCAN relaxed. They are from PBE0 with 1/ε∞ of exact exchange, in one snapshot of PET-MAD's zero-point and 300 K vibrations. The sheet is cut from the 2H crystal, as r²SCAN+rVV10 relaxes that. Its edges are the free sheet's in HSE06, each moved as spin–orbit coupling moves r²SCAN's. The code is our DFT code, but for the crystal, the spin–orbit shifts and the glass's ε∞, which are VASP's.", "check_against_measurements": {"summary": "This method failed its check, against 20 barriers for holes by photoemission on MoS₂ and WS₂ of one or more layers. A change of insulator was 1.31 eV off (root mean square), where 0.5 was allowed and predicting no change gives 1.28. The values were 1.0 eV off, and the worst, one each of TiO₂ and ZnO, 2.5 eV. Three changes of channel on silica were 0.95 eV off, against 0.57. Six conduction edges by internal photoemission were from 0.4 eV too low to 1.4 eV too high. These figures are from before hydrogen was tethered to the anions in the melt. The channel's gap, which the barrier for electrons subtracts, is unchecked, as are the density, the permittivity and the bonds.", "properties": {}}, "caveats": ["The barriers rest on the dipoles of the film's faces, which the potential and the assumed amount of hydrogen set, and the standard errors leave that out. The potential feels no long-range field, and nothing keeps a film unpolarised. So a stack's barriers are for the film's middle, between faces whose own can differ by 2 eV. An insulator that is grown on a sheet may meet it quite differently, and its screening of the sheet's gap isn't included.", "A stack has a gap if r²SCAN gives it over 0.3 eV at its one k-point. The others are averaged in, and the mean is unsound if they are the majority.", "By our own rule, a cell is partly crystallised if its cations' strongest Bragg peak is over half a perfect crystal's. Glassy ones have 0.15 to 0.4 of it, and some lie between.", "The hybrid's gaps of these glasses can miss those of real films by about 2 eV either way. Silica's is 9.9 eV against a measured 8.9 (Afanas'ev and Stesmans, 2000).", "The quick quench leaves defects in some films, such as molecules of water, or silicon with under four anions."], "this_stack": {"electron_barrier_ev": -0.225, "hole_barrier_ev": 3.404, "r2scan_gap_at_one_k_point_ev": 0.931}, "mean_of_all_stacks": {"electron_barrier_ev": -0.037, "hole_barrier_ev": 3.216, "percent_with_a_gap": 100.0}, "partly_crystallised": false, "strongest_bragg_peak_of_the_cations": 0.228, "closest_pair_across_without_hydrogen": {"atoms": "S–O", "angstrom": 2.88}, "hydrogens_on_no_anion": 0, "oxygens_with_two_or_more_hydrogens": 2, "quench_ps": 14.4, "structure_from_learned_potential": {"lattice_angstrom": [[10.97, 0.0, 0.0], [-5.485, 9.5, 0.0], [0.0, 0.0, 25.563]], "sites_fractional": [["W", 0.1724, 0.6616, 0.0538], ["S", 0.8396, 0.3284, 0.9934], ["S", 0.8392, 0.3294, 0.1156], ["W", 0.3388, 0.9949, 0.0539], ["S", 0.0061, 0.6621, 0.9927], ["S", 0.0072, 0.6633, 0.115], ["W", 0.1728, 0.1622, 0.0543], ["S", 0.839, 0.8295, 0.9934], ["S", 0.8406, 0.8294, 0.1157], ["W", 0.3399, 0.4952, 0.0545], ["S", 0.0044, 0.1615, 0.9949], ["S", 0.0063, 0.1623, 0.1158], ["W", 0.5062, 0.8283, 0.0542], ["S", 0.1729, 0.4944, 0.9933], ["S", 0.1732, 0.4964, 0.1153], ["W", 0.5064, 0.3289, 0.0544], ["S", 0.1723, 0.9958, 0.9928], ["S", 0.1721, 0.9956, 0.1146], ["W", 0.6735, 0.6619, 0.0549], ["S", 0.3395, 0.3289, 0.9934], ["S", 0.3391, 0.3284, 0.1154], ["W", 0.8381, 0.9948, 0.055], ["S", 0.5077, 0.6617, 0.9942], ["S", 0.5059, 0.6623, 0.1158], ["W", 0.672, 0.1619, 0.0546], ["S", 0.3397, 0.828, 0.9928], ["S", 0.3391, 0.8278, 0.1143], ["W", 0.8393, 0.4958, 0.0542], ["S", 0.5057, 0.1619, 0.9932], ["S", 0.5042, 0.1608, 0.1154], ["W", 0.0058, 0.8287, 0.0539], ["S", 0.6729, 0.4959, 0.9932], ["S", 0.6731, 0.4952, 0.1158], ["W", 0.0059, 0.3291, 0.0548], ["S", 0.6725, 0.9951, 0.9937], ["S", 0.6713, 0.9951, 0.1157], ["O", 0.5613, 0.5275, 0.5517], ["Nb", 0.4868, 0.461, 0.7497], ["Nb", 0.2174, 0.1499, 0.3495], ["O", 0.2918, 0.7557, 0.475], ["O", 0.1425, 0.5824, 0.8534], ["O", 0.5174, 0.9572, 0.5826], ["O", 0.0548, 0.2046, 0.706], ["O", 0.0238, 0.3521, 0.599], ["O", 0.6883, 0.2125, 0.608], ["O", 0.9076, 0.5192, 0.6134], ["Nb", 0.8502, 0.2375, 0.4513], ["O", 0.8445, 0.0691, 0.8857], ["Nb", 0.8946, 0.9435, 0.5799], ["O", 0.4274, 0.8865, 0.2956], ["O", 0.4411, 0.0393, 0.4894], ["Nb", 0.1, 0.8441, 0.7227], ["Nb", 0.635, 0.0104, 0.6509], ["O", 0.4964, 0.1289, 0.2986], ["O", 0.3584, 0.3701, 0.8065], ["Nb", 0.8728, 0.0928, 0.7435], ["Nb", 0.5869, 0.8012, 0.7487], ["Nb", 0.581, 0.6029, 0.62], ["O", 0.2833, 0.9311, 0.2087], ["O", 0.2349, 0.5481, 0.5313], ["Nb", 0.9907, 0.7482, 0.3586], ["O", 0.7525, 0.7588, 0.6119], ["O", 0.5469, 0.776, 0.5106], ["Nb", 0.8521, 0.9552, 0.3576], ["O", 0.2688, 0.0909, 0.8257], ["Nb", 0.3781, 0.7301, 0.5529], ["Nb", 0.5499, 0.2572, 0.6497], ["Nb", 0.0809, 0.4908, 0.7835], ["O", 0.8631, 0.5758, 0.3503], ["O", 0.4545, 0.9403, 0.3939], ["O", 0.2909, 0.3642, 0.4996], ["O", 0.7694, 0.291, 0.304], ["O", 0.7745, 0.0046, 0.5962], ["O", 0.0211, 0.6048, 0.5146], ["O", 0.1738, 0.1801, 0.4273], ["Nb", 0.1008, 0.5503, 0.4608], ["O", 0.0396, 0.0374, 0.6262], ["O", 0.7219, 0.0046, 0.3245], ["O", 0.0843, 0.7711, 0.6591], ["Nb", 0.3029, 0.9128, 0.4413], ["O", 0.0431, 0.1264, 0.5305], ["Nb", 0.3804, 0.0099, 0.8085], ["O", 0.3231, 0.8737, 0.8623], ["Nb", 0.0419, 0.6926, 0.5829], ["Nb", 0.6945, 0.3108, 0.7639], ["O", 0.7478, 0.9245, 0.7884], ["O", 0.8485, 0.8913, 0.5015], ["O", 0.4821, 0.8635, 0.7931], ["O", 0.5628, 0.1662, 0.8124], ["O", 0.334, 0.3656, 0.7041], ["O", 0.0335, 0.1111, 0.3347], ["Nb", 0.6657, 0.7379, 0.4693], ["Nb", 0.1776, 0.207, 0.8225], ["O", 0.1259, 0.2024, 0.8916], ["O", 0.1128, 0.7296, 0.4109], ["Nb", 0.1938, 0.1887, 0.6698], ["Nb", 0.6113, 0.4147, 0.5025], ["O", 0.2757, 0.6142, 0.7705], ["O", 0.7306, 0.6036, 0.4742], ["O", 0.6764, 0.4887, 0.7832], ["O", 0.1597, 0.0377, 0.7168], ["O", 0.0946, 0.3391, 0.8023], ["O", 0.6937, 0.1843, 0.3986], ["Nb", 0.5942, 0.1329, 0.5383], ["Nb", 0.8731, 0.6398, 0.7984], ["O", 0.4352, 0.6547, 0.6059], ["O", 0.1161, 0.7966, 0.2996], ["O", 0.5375, 0.6394, 0.7916], ["O", 0.0111, 0.0787, 0.792], ["O", 0.5173, 0.2961, 0.7312], ["O", 0.7046, 0.8412, 0.4083], ["O", 0.3601, 0.1625, 0.6456], ["O", 0.8825, 0.7031, 0.8605], ["O", 0.719, 0.3215, 0.4943], ["O", 0.2407, 0.3081, 0.6054], ["O", 0.7323, 0.1065, 0.5036], ["O", 0.8277, 0.1743, 0.6751], ["O", 0.9678, 0.895, 0.4081], ["O", 0.7577, 0.3692, 0.6955], ["O", 0.5282, 0.2665, 0.5607], ["O", 0.5005, 0.5882, 0.4321], ["O", 0.5605, 0.6286, 0.6991], ["O", 0.4314, 0.6618, 0.8852], ["Nb", 0.2883, 0.9529, 0.2748], ["O", 0.8679, 0.8246, 0.3197], ["O", 0.9831, 0.8128, 0.5657], ["O", 0.1696, 0.9578, 0.4805], ["O", 0.2505, 0.1074, 0.2807], ["O", 0.0663, 0.69, 0.7734], ["Nb", 0.3405, 0.4157, 0.4286], ["O", 0.9024, 0.1155, 0.4223], ["O", 0.6005, 0.4507, 0.6451], ["O", 0.2223, 0.4912, 0.4213], ["Nb", 0.594, 0.0608, 0.3468], ["O", 0.4846, 0.3414, 0.4514], ["O", 0.0154, 0.3476, 0.494], ["O", 0.0351, 0.4574, 0.7073], ["O", 0.2984, 0.9225, 0.7474], ["Nb", 0.9156, 0.3682, 0.6513], ["O", 0.5038, 0.8467, 0.6865], ["O", 0.9447, 0.4344, 0.4196], ["O", 0.7473, 0.9379, 0.6967], ["O", 0.8737, 0.4477, 0.7997], ["O", 0.9108, 0.7844, 0.7471], ["O", 0.2423, 0.7725, 0.5801], ["O", 0.7984, 0.1968, 0.7715], ["O", 0.2579, 0.0116, 0.3775], ["O", 0.5649, 0.1107, 0.6921], ["Nb", 0.3324, 0.7104, 0.8377], ["Nb", 0.0491, 0.0239, 0.4676], ["Nb", 0.1527, 0.3346, 0.5497], ["O", 0.344, 0.3412, 0.3572], ["H", 0.8026, 0.3725, 0.3272], ["H", 0.8532, 0.2987, 0.2888], ["H", 0.3934, 0.7925, 0.3085], ["H", 0.538, 0.2265, 0.289], ["H", 0.8108, 0.1312, 0.8748], ["H", 0.4945, 0.6342, 0.8694], ["H", 0.8161, 0.0017, 0.8569], ["H", 0.0207, 0.1535, 0.8953]]}, "structure_after_r2scan": {"lattice_angstrom": [[10.97, 0.0, 0.0], [-5.485, 9.5, 0.0], [0.0, 0.0, 25.563]], "sites_fractional": [["W", 0.1516, 0.5847, 0.0497], ["S", 0.8192, 0.2518, 0.9888], ["S", 0.8183, 0.2515, 0.1112], ["W", 0.3178, 0.9182, 0.0498], ["S", 0.9848, 0.5846, 0.9881], ["S", 0.985, 0.5853, 0.1109], ["W", 0.152, 0.0847, 0.0501], ["S", 0.8167, 0.7516, 0.9888], ["S", 0.8195, 0.7516, 0.112], ["W", 0.318, 0.4173, 0.0506], ["S", 0.9834, 0.0817, 0.9902], ["S", 0.9852, 0.085, 0.1118], ["W", 0.484, 0.7511, 0.0505], ["S", 0.1525, 0.4176, 0.9886], ["S", 0.1512, 0.4185, 0.1115], ["W", 0.4852, 0.2515, 0.0502], ["S", 0.1512, 0.9186, 0.9879], ["S", 0.1503, 0.9173, 0.1106], ["W", 0.6522, 0.5849, 0.051], ["S", 0.319, 0.2517, 0.9888], ["S", 0.3185, 0.2505, 0.1119], ["W", 0.8169, 0.9171, 0.0509], ["S", 0.4855, 0.5836, 0.9903], ["S", 0.4845, 0.5847, 0.1121], ["W", 0.6516, 0.0845, 0.0499], ["S", 0.3182, 0.7512, 0.9885], ["S", 0.3171, 0.7519, 0.1115], ["W", 0.8184, 0.4184, 0.0499], ["S", 0.4855, 0.0849, 0.9883], ["S", 0.4852, 0.0847, 0.1111], ["W", 0.9845, 0.7516, 0.0494], ["S", 0.6516, 0.419, 0.9889], ["S", 0.6521, 0.4174, 0.1118], ["W", 0.9853, 0.2514, 0.0501], ["S", 0.6508, 0.9164, 0.9891], ["S", 0.6505, 0.9181, 0.1119], ["O", 0.5705, 0.5504, 0.5544], ["Nb", 0.4813, 0.4799, 0.7508], ["Nb", 0.2299, 0.1756, 0.3495], ["O", 0.3062, 0.7843, 0.4784], ["O", 0.1637, 0.5916, 0.8538], ["O", 0.5283, 0.98, 0.583], ["O", 0.063, 0.2249, 0.7072], ["O", 0.0383, 0.3876, 0.6019], ["O", 0.6995, 0.2355, 0.6091], ["O", 0.904, 0.5416, 0.6131], ["Nb", 0.8608, 0.2636, 0.4523], ["O", 0.8463, 0.0877, 0.8851], ["Nb", 0.9008, 0.9666, 0.5796], ["O", 0.4612, 0.9372, 0.2892], ["O", 0.4507, 0.0646, 0.491], ["Nb", 0.098, 0.8581, 0.7257], ["Nb", 0.6516, 0.0407, 0.6521], ["O", 0.4947, 0.165, 0.3104], ["O", 0.3484, 0.3846, 0.8057], ["Nb", 0.8825, 0.1259, 0.7483], ["Nb", 0.5954, 0.8295, 0.747], ["Nb", 0.5862, 0.626, 0.6225], ["O", 0.2949, 0.9568, 0.2088], ["O", 0.2443, 0.5733, 0.5331], ["Nb", 0.0072, 0.7784, 0.3595], ["O", 0.7551, 0.785, 0.6128], ["O", 0.5555, 0.7975, 0.5127], ["Nb", 0.8631, 0.9814, 0.3594], ["O", 0.2656, 0.1017, 0.8308], ["Nb", 0.3874, 0.7573, 0.5549], ["Nb", 0.5563, 0.2803, 0.6496], ["Nb", 0.0779, 0.5074, 0.7878], ["O", 0.8823, 0.6057, 0.3516], ["O", 0.4621, 0.9682, 0.3935], ["O", 0.2981, 0.3879, 0.5015], ["O", 0.7685, 0.3005, 0.2986], ["O", 0.7889, 0.037, 0.5967], ["O", 0.0324, 0.629, 0.5173], ["O", 0.1847, 0.2066, 0.4288], ["Nb", 0.1124, 0.5781, 0.463], ["O", 0.0489, 0.0596, 0.6258], ["O", 0.7323, 0.0286, 0.3271], ["O", 0.0855, 0.7845, 0.662], ["Nb", 0.3115, 0.9375, 0.4422], ["O", 0.0513, 0.1506, 0.5314], ["Nb", 0.3767, 0.0168, 0.8136], ["O", 0.332, 0.8735, 0.8617], ["Nb", 0.0472, 0.7154, 0.5859], ["Nb", 0.6879, 0.3296, 0.7667], ["O", 0.7513, 0.9503, 0.7896], ["O", 0.8574, 0.9166, 0.503], ["O", 0.4857, 0.8868, 0.7896], ["O", 0.5563, 0.1822, 0.8135], ["O", 0.3424, 0.3927, 0.7016], ["O", 0.0457, 0.1372, 0.3372], ["Nb", 0.6737, 0.761, 0.4705], ["Nb", 0.1756, 0.2159, 0.8252], ["O", 0.125, 0.2345, 0.892], ["O", 0.1267, 0.7571, 0.4144], ["Nb", 0.1961, 0.2038, 0.6705], ["Nb", 0.6224, 0.4406, 0.5051], ["O", 0.2662, 0.625, 0.7659], ["O", 0.7412, 0.6294, 0.4768], ["O", 0.6689, 0.5109, 0.7864], ["O", 0.1647, 0.055, 0.7172], ["O", 0.0685, 0.3387, 0.7975], ["O", 0.7075, 0.2145, 0.3985], ["Nb", 0.604, 0.1555, 0.5391], ["Nb", 0.8685, 0.6587, 0.8009], ["O", 0.44, 0.6744, 0.6075], ["O", 0.1337, 0.8241, 0.3015], ["O", 0.5059, 0.6609, 0.7928], ["O", 0.0118, 0.0879, 0.7942], ["O", 0.5163, 0.3177, 0.7322], ["O", 0.7151, 0.8649, 0.4096], ["O", 0.3669, 0.1843, 0.6463], ["O", 0.8833, 0.7236, 0.8628], ["O", 0.7288, 0.3452, 0.4966], ["O", 0.2448, 0.3275, 0.6061], ["O", 0.7397, 0.128, 0.5033], ["O", 0.8396, 0.2039, 0.6775], ["O", 0.9773, 0.9187, 0.4106], ["O", 0.7552, 0.3872, 0.6978], ["O", 0.5388, 0.2894, 0.5633], ["O", 0.512, 0.6115, 0.4331], ["O", 0.5777, 0.6556, 0.7034], ["O", 0.4484, 0.6872, 0.8889], ["Nb", 0.3017, 0.9814, 0.2744], ["O", 0.8825, 0.8522, 0.3217], ["O", 0.9892, 0.8352, 0.5675], ["O", 0.1811, 0.9841, 0.4828], ["O", 0.2568, 0.1316, 0.2806], ["O", 0.0638, 0.71, 0.7784], ["Nb", 0.3492, 0.4391, 0.4308], ["O", 0.9126, 0.1407, 0.4235], ["O", 0.6066, 0.4742, 0.6469], ["O", 0.2338, 0.5187, 0.4246], ["Nb", 0.6051, 0.0899, 0.3475], ["O", 0.4951, 0.3671, 0.4543], ["O", 0.0218, 0.3707, 0.4964], ["O", 0.0318, 0.4843, 0.7083], ["O", 0.2946, 0.937, 0.7516], ["Nb", 0.9191, 0.3957, 0.6529], ["O", 0.5167, 0.868, 0.6847], ["O", 0.956, 0.4612, 0.4216], ["O", 0.762, 0.9712, 0.6983], ["O", 0.8687, 0.4677, 0.8013], ["O", 0.9095, 0.8026, 0.7482], ["O", 0.249, 0.794, 0.5833], ["O", 0.7872, 0.2141, 0.772], ["O", 0.2598, 0.0334, 0.3803], ["O", 0.566, 0.1282, 0.6907], ["Nb", 0.3554, 0.716, 0.8323], ["Nb", 0.0613, 0.0506, 0.4687], ["Nb", 0.1592, 0.3613, 0.5517], ["O", 0.3537, 0.3673, 0.3594], ["H", 0.813, 0.3853, 0.3202], ["H", 0.8421, 0.3015, 0.2779], ["H", 0.4503, 0.8458, 0.2827], ["H", 0.545, 0.2538, 0.2923], ["H", 0.7749, 0.1105, 0.8943], ["H", 0.5098, 0.6486, 0.8842], ["H", 0.8091, 0.0223, 0.8553], ["H", 0.021, 0.1856, 0.8987]]}, "definitions": "The barrier for holes is the channel's valence edge less the insulator's, and that for electrons is the insulator's conduction edge less the channel's. By our own rule, the glass's valence edge passes over one filled level for every 20 anions, which in oxides usually puts it 0.2 to 0.7 eV under the highest, and with nitrogen can put it further. Its conduction edge passes over up to as many empty levels that are spread over fewer than ten atoms.", "run_times": ["r²SCAN and HSE06 on the channel in our DFT code, 2 runs (3 to 12 atoms): 22 to 28 s each on 16 vCPUs (AMD EPYC, Intel Xeon).", "melt, quench and vibrations of the glass with PET-MAD, 6 runs (98 atoms): 1,696 to 1,790 s each on 4 vCPUs (Intel Xeon).", "r²SCAN relaxation of the glass in our DFT code, 6 runs (98 atoms): 217 to 749 s each on 16 vCPUs (AMD EPYC, Intel Xeon).", "levels of the glass in our DFT code, once with HSE06 and twice with dielectric-dependent PBE0, 6 runs (98 atoms): 242 to 459 s each on 16 vCPUs (AMD EPYC).", "melt and quench of the film with PET-MAD, 16 runs (124 atoms): 790 to 2,065 s each on 4 vCPUs (AMD EPYC, Intel Xeon).", "relaxation of the sheet on the film with PET-MAD and D3, 16 runs (160 atoms): 249 to 810 s each on 4 vCPUs (AMD EPYC, Intel Xeon).", "r²SCAN+rVV10 relaxation of the stack in our DFT code, 16 runs (160 atoms): 60 to 149 s each on 16 vCPUs (AMD EPYC, Intel Xeon)."]}